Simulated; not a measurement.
{"formula": "Zr2CoIr2CuAl2", "space_group": "P-4m2", "property": "orbital make-up of the electronic states", "method": {"name": "r²SCAN, with Löwdin's projections of the states", "program": "our DFT code", "known_error": "In our tests on 61 crystals, our DFT code and VASP agreed within 0.05 eV on a centre and 1 point on a share nine times in ten, but another choice of orbitals often changes a share by 10 to 60% of itself, and typically moves a centre by 0.1 eV, or by 0.3 for an early metal's d and 0.7 for a metal's p."}, "notes": ["Our DFT code projects the states on free atoms' orbitals, made orthogonal by Löwdin's method, and our own script averages over energy, so counts and shares are approximate.", "A shell's centre is the mean energy of the middle 80% of its filled states, over all its element's atoms, and its marks are the means around their 10% and 90% points. Its count includes its share of the bonds, so a formally empty shell has one too.", "Energies are from the Fermi level, and states are counted down to −12 eV, or −17 for Zr 4d and Al 3p. A shell may have gaps between its marks, so its centre is a mean and needn't be a level. Weight in a distant band can pull a mark far out, and the centre too.", "Densities of states are of both spins, and are converged to about 5%, except beside narrow peaks and in dips. Those at the Fermi level are averaged over about 0.1 eV, so beside a steep edge they take in its tail.", "The rest of the states lies in shells that aren't named, such as most elements' outer s, or in no orbital, as between the atoms. Most metals' empty p shells aren't projected on, so their neighbours' counts and shares take in part of that weight.", "These states are calculated without spin–orbit coupling, which would split Ir 5d.", "The remaining notes are on the crystal's structure and ground state.", "r²SCAN puts the magnetic metals Cr, Fe and Co too low in energy beside many of their compounds, so one that has been made can seem unstable, most of all where that element is among its competing phases.", "r²SCAN can give a metal moments that are too large, or that the real one lacks, and can choose the wrong order."], "structure": {"cell": {"a": 4.423, "c": 6.276}, "sites": [["Zr", "2g", 0, 0.5, 0.2487], ["Co", "1a", 0, 0, 0], ["Ir", "1b", 0.5, 0.5, 0], ["Ir", "1d", 0, 0, 0.5], ["Cu", "1c", 0.5, 0.5, 0.5], ["Al", "2g", 0, 0.5, 0.7536]], "relaxed_in": "r²SCAN", "starting_structure": "a calculated one from the Open Quantum Materials Database"}, "values": {"filled_shells": {"Zr 4d": {"electrons_per_atom": 3.1, "centre_eV": -3.09, "lower_mark_eV": -5.8, "upper_mark_eV": -0.7}, "Co 3d": {"electrons_per_atom": 7.8, "centre_eV": -2.28, "lower_mark_eV": -4.0, "upper_mark_eV": -1.1}, "Ir 5d": {"electrons_per_atom": 8.0, "centre_eV": -3.24, "lower_mark_eV": -5.0, "upper_mark_eV": -1.6}, "Cu 3d": {"electrons_per_atom": 9.7, "centre_eV": -3.46, "lower_mark_eV": -4.4, "upper_mark_eV": -2.3}, "Al 3p": {"electrons_per_atom": 2.5, "centre_eV": -3.55, "lower_mark_eV": -6.0, "upper_mark_eV": -0.7}}, "states_at_the_fermi_level_per_eV_per_atom": 0.47, "mean_states_per_eV_per_atom_in_ranges_from_the_fermi_level": {"−1.5 to 0 eV": 0.57, "−0.3 to 0 eV": 0.46, "0 to 0.3 eV": 0.46, "0 to 1.5 eV": 0.35}, "shares_at_the_fermi_level_percent": {"Zr 4d": 32, "Ir 5d": 21, "Al 3p": 19, "Co 3d": 10, "Cu 3d": 6, "the rest": 11}, "states_at_the_fermi_level_per_eV_per_atom_of_its_element": {"Zr 4d": 0.6, "Co 3d": 0.4, "Ir 5d": 0.4, "Cu 3d": 0.22, "Al 3p": 0.37}}, "ground_state": {"method": "r²SCAN", "program": "our DFT code", "energy_above_hull_meV_per_atom": 34, "magnetic_order": "antiferromagnetic"}, "notes_on_the_results": {"notes": ["Within 1.5 eV of the Fermi level the density of states, per eV and atom and averaged over about 0.1 eV, is highest (1.20) at −1.25 eV. Within 1.5 eV of the Fermi level it is lowest (0.037) at +0.75 eV."]}, "run_times": {"this_property": ["Our DFT code, r²SCAN single point with density of states (16 atoms, 6×6×6 k-mesh, 11×11×11 k-mesh for the density of states, spin-polarised): 69 s on 16 vCPUs (AMD EPYC)."]}}